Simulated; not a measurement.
{"formula": "RbIn2NpBr6", "space_group": "R3", "property": "relaxed structure and formation energy", "method": {"name": "r²SCAN+rVV10", "program": "dft", "known_error": "On compounds of Pa to Cm in our tests, with or without rVV10, it missed over 50 measured formation enthalpies by 0.07 to 0.08 eV per atom and 147 volumes by 2.2% on average."}, "notes": ["A learned potential took the relaxation's first steps, and DFT finished it. No distortion of lower symmetry was looked for, except any that an order of spins or orbitals brings, so the crystal may be unstable against one.", "The values with spin–orbit coupling rest on a further run, with no atom moved and the spins started along c. All the others leave it out. With Pa to Cm we haven't tested the coupling's effect on the formation energy against measurement, and it can differ much between functionals and between programs.", "The hull is built from a list of measured and predicted phases of these elements, in the same method. Most of those were relaxed by a learned potential and then loosely by DFT, which in a few left the potential's cell as it was.", "In our tests the cohesive energies of Th to Cm missed by up to 1 eV per atom.", "A label such as In1 counts that element's sites, in the structure's order.", "The formation energy is relative to bcc Rb, fcc In, α-Np and solid Br₂.", "Our list of phases has no other structure of this formula, so none was compared.", "A partly filled 5f shell has several states in r²SCAN, and a calculation can end in one that is up to 0.1 eV per atom above the lowest, with another gap and another ranking of the magnetic orders.", "The moments on neptunium are the spins alone, without the orbital moment, which opposes the spin and is usually as large or larger. The real moments on neptunium, and their order, may be quite different, or they may vanish.", "Neptunium has no stable isotope, so this crystal is radioactive.", "r²SCAN+rVV10 can choose the wrong magnetic order, or give one to a crystal that really has none."], "caution": "Some of these results are doubtful; see the notes after them.", "structure": {"cell": {"a": 8.324, "c": 18.881}, "sites": [["Rb", "3a", 0, 0, 0], ["In", "3a", 0, 0, 0.2313], ["In", "3a", 0, 0, 0.7522], ["Np", "3a", 0, 0, 0.5293], ["Br", "9b", 0.0701, 0.3399, 0.1204], ["Br", "9b", 0.0823, 0.6873, 0.2992]], "relaxed_in": "r²SCAN+rVV10", "before_relaxation": {"source": "a calculated one from the Alexandria database", "space_group": "R3", "cell": {"a": 8.227, "c": 21.594}, "sites": [["Rb", "3a", 0, 0, 0], ["In", "3a", 0, 0, 0.2016], ["In", "3a", 0, 0, 0.7096], ["Np", "3a", 0, 0, 0.5114], ["Br", "9b", 0.0575, 0.3522, 0.107], ["Br", "9b", 0.0669, 0.6769, 0.2659]]}}, "values": {"formation_energy_eV_per_atom": -1.417, "energy_above_hull_meV_per_atom": 80, "cohesive_energy_eV_per_atom": 3.41, "band_gap_eV": 1.92, "gap_is_direct": true, "least_direct_gap_eV": 1.92, "density_g_per_cm3": 4.54, "volume_Å3_per_atom": 37.77, "magnetic_order": "ferromagnetic", "kind_of_order_is_decided_in_this_method": false, "net_moment_μB_per_formula_unit": 4.0, "formation_energy_with_spin_orbit_eV_per_atom": -1.389, "band_gap_with_spin_orbit_eV": 1.86, "dimensions_of_bonding": 3, "is_polar": true, "nearest_neighbours_Å": {"Np–Br": 2.88, "In–Br": 3.14, "Rb–Br": 3.3}, "neighbours": {"Rb": "6 Br (3 at 3.30 and 3 at 3.44 Å)", "In1": "6 Br (3 at 3.27 and 3 at 3.33 Å)", "In2": "6 Br (3 at 3.14 and 3 at 3.40 Å)", "Np": "6 Br (3 at 2.88 and 3 at 2.92 Å) [NpBr₆ octahedron, angles 80 to 99°]", "Br1": "1 Np at 2.88 Å, 2 In at 3.33 and 3.40 Å and 1 Rb at 3.44 Å", "Br2": "1 Np at 2.92 Å, 2 In at 3.14 and 3.27 Å and 1 Rb at 3.30 Å"}, "lowest_mixture_of_other_formulas": [{"formula": "In2NpBr5", "space_group": "Pnma", "share_of_atoms": 0.4, "formation_energy_eV_per_atom": -1.352, "structure_is_from": "Alexandria"}, {"formula": "Rb2NpBr5", "space_group": "Pnma", "share_of_atoms": 0.4, "formation_energy_eV_per_atom": -2.021, "structure_is_by_analogy": true}, {"formula": "InBr", "space_group": "Cmcm", "share_of_atoms": 0.2, "formation_energy_eV_per_atom": -0.741, "structure_is_from": "the Materials Project"}], "energy_above_that_mixture_meV_per_atom": 80}, "notes_on_the_results": {"notes": ["The crystal's relaxation moved far from the starting structure.", "Through its 6 Br, In1 shares edges with 3 Np, and corners with 6 In (In–Br–In 111 to 137°). Through its 6 Br, In2 shares a face with 1 Np, and corners with 6 In (In–Br–In 111 to 137°) and 3 Np. Through its 6 Br, Np shares a face with 1 In, edges with 3 In, and corners with 3 In. That count leaves out Rb.", "The magnetic order is undecided, since the lowest states are too close to rank with confidence. The spins lie 7.9 Å or more apart and hardly couple, so they would be paramagnetic at all but the lowest temperatures.", "The band gap is direct, at the zone-boundary point k = (0, 0, 1.5). Both edges of the gap belong to the majority spin. The conduction bands are as low at the zone-boundary point k = (0, 0.5, 1), to within 0.01 eV. r²SCAN puts the filled 5f levels of neptunium too high and the empty ones too low, so the real gap may be much wider than r²SCAN's, as it was by 1.5 to 2 eV in our tests of three dioxides. Here k is in the reciprocal axes of the conventional cell."]}, "run_times": {"relaxation_and_ground_state": ["The learned potential PET-OMat, first guess at the structure, which DFT may not use (10 atoms): 8 s on 4 vCPUs (AMD EPYC).", "r²SCAN+rVV10 single point, 3 runs (10 atoms, spin-polarised): from 36 s (32 k-points, light settings) to 1.8 min (3×3×3 k-mesh) on 4 vCPUs (Intel Xeon), summing to 3.1 min.", "r²SCAN+rVV10 single point, 7 runs (spin-polarised, light settings): from 11 s (20 atoms, 16 k-points) to 36 s (20 atoms, 32 k-points) on 16 vCPUs, summing to 2.4 min.", "r²SCAN+rVV10 relaxation, 5 runs (spin-polarised): from 34 s (10 atoms, 3×3×3 k-mesh, 2 steps) to 8.6 min (20 atoms, 64 k-points, 2 steps) on 16 vCPUs, summing to 18 min.", "r²SCAN+rVV10 single point with band energies, 3 runs (10 atoms, spin-polarised): from 25 s (3×3×3 k-mesh, bands at 13 k-points) to 60 s (128 k-points, bands at 46 k-points) on 16 vCPUs, summing to 2.0 min.", "r²SCAN+rVV10+SOC single point with band energies (10 atoms, 3×3×3 k-mesh, bands at 13 k-points): 93 s on 16 vCPUs (Intel Xeon).", "Together these used 6.5 vCPU-hours."]}}